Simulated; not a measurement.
{"formula": "Cs2LiCmCl6", "space_group": "Fm-3m", "property": "band gap", "method": {"name": "HSE06, without phonons or spin–orbit coupling, but for the values that name the coupling", "program": "dft", "known_error": "We have no test on such magnets, and in our tests on four magnetic dioxides of actinides HSE06 missed the measured gap by 0.3 eV on average."}, "notes": ["That is with the moments along c, and is only an estimate, since a magnet's band edges may be other states in the two methods.", "The remaining notes are on the crystal's structure and ground state.", "Nearly all the compounds of Cm from which the hull is built are copies of like elements' compounds, so a missing competing phase is likelier than usual.", "r²SCAN+rVV10 can choose the wrong magnetic order, or give one to a crystal that really has none."], "caution": "The crystal's structure or ground state is in some doubt; see the notes after the results.", "values": {"band_gap_eV": 6.1, "gap_type": "direct", "valence_top_at": "Γ", "conduction_bottom_at": "Γ", "least_direct_gap_eV": 6.1, "band_gap_with_spin_orbit_eV": 5.61}, "structure": {"cell": {"a": 10.49}, "sites": [["Cs", "8c", 0.25, 0.25, 0.25], ["Li", "4a", 0, 0, 0], ["Cm", "4b", 0.5, 0.5, 0.5], ["Cl", "24e", 0.244, 0, 0]], "relaxed_in": "r²SCAN+rVV10", "starting_structure": "a guess, made by putting other elements into another crystal's structure, with its cell estimated from like compounds, by learned potentials and a fit to DFT's volumes"}, "ground_state": {"method": "r²SCAN+rVV10", "program": "dft", "energy_above_hull_meV_per_atom": 0, "band_gap_eV": 4.04, "band_gap_with_spin_orbit_eV": 3.55, "magnetic_order": "ferromagnetic", "kind_of_order_is_decided_in_this_method": false}, "notes_on_the_results": {"notes": ["Both edges belong to the majority spin.", "The gap with spin–orbit coupling is HSE06's, less the 0.49 eV that the coupling takes from the gap in r²SCAN+rVV10 on this structure.", "The remaining notes are on the crystal's structure and ground state.", "The magnetic order is undecided, since the lowest states are too close to rank with confidence. The spins lie 7.4 Å or more apart and hardly couple, so they would be paramagnetic at all but the lowest temperatures."]}, "run_times": {"this_property": ["HSE06 single point with band energies (10 atoms, 16 k-points, bands at 3 k-points, spin-polarised): 44 s on 16 vCPUs (AMD EPYC)."]}}